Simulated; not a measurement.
{"formula": "SrCuSF", "space_group": "P4/nmm", "property": "surface energy and band edges", "of": {"face": "(1 0 0)", "termination": "SrCuSF, with SrCuSF at 1.97 Å beneath it as cut"}, "method": {"name": "r²SCAN on a slab, with HSE06 for the band edges that are marked so", "program": "dft", "known_error": "In our tests on ten faces, ionisation energies were on average 0.4 eV off in HSE06 and 0.8 in r²SCAN, and up to 1.1 and 1.7 too low (MgO), and seven faces' affinities 0.3 and 0.4 eV off on average, and up to 0.9 and 1.2; the surface energy is untested."}, "notes": ["The band edges are the crystal's own, and leave out the face's states in the gap.", "The cut breaks 11.7 Sr–S (3.15 Å), 5.9 Cu–Cu (2.78 Å), 5.9 Cu–S (2.41 Å) and 5.9 Sr–F (2.45 Å) bonds per nm², for the two new faces together.", "The Cu–Cu pairs were taken for bonds by their distances alone. Here those atoms are at most weakly bonded to each other, so those pairs are better read as contacts.", "The slab is bare and stoichiometric. A learned potential (PET-OMat) chose its cut and starting positions, from which r²SCAN relaxed it, with its middle held. A reconstruction may have been missed.", "The remaining notes are on the crystal's structure and ground state.", "r²SCAN puts Cu's and Ag's filled d levels too high, so such a compound's gap is typically 0.6 to 1.1 eV too narrow, and can close."], "structure": {"origin_choice": 2, "cell": {"a": 3.935, "c": 8.664}, "sites": [["Sr", "2c", 0.25, 0.25, 0.3308], ["Cu", "2a", 0.75, 0.25, 0], ["S", "2c", 0.25, 0.25, 0.8396], ["F", "2b", 0.75, 0.25, 0.5]], "relaxed_in": "r²SCAN", "starting_structure": "a calculated one from the Materials Project", "slab": {"atoms": 40, "thickness_A": 19.7, "surface_cell": {"a": 3.94, "b": 8.66, "gamma": 90.0}}}, "values": {"surface_energy_J_per_m2": 0.69, "ionisation_energy_eV": 3.55, "electron_affinity_eV": 1.51, "ionisation_energy_hse06_eV": 4.14, "electron_affinity_hse06_eV": 1.27, "gap_at_face_eV": 1.85, "empty_surface_states_below_conduction_bottom_eV": 0.19, "tensile_surface_stress_averaged_over_directions_N_per_m": -0.5, "outer_atoms_move_out_from_slab_middle_A": {"Sr": -0.11, "Cu": -0.55, "S": 0.08, "F": 0.28}}, "ground_state": {"method": "r²SCAN", "program": "dft", "energy_above_hull_meV_per_atom": 0, "magnetic_order": "none"}, "run_times": {"this_property": ["The learned potential PET-OMat, first guess at the structure, which DFT may not use (8 atoms): 7 s on 4 vCPUs (AMD EPYC).", "The learned potential PET-OMat, screening and relaxations of candidate slabs, 3 runs (at most 128 atoms): from 25 s (1 face) to 3.5 min (12 faces) on 16 vCPUs (AMD EPYC), summing to 4.5 min.", "r²SCAN relaxation in a fixed cell, 8 runs (10 k-points, cell with vacuum): from 12 s (24 atoms, 5 steps) to 45 s (40 atoms, 6 steps) on 16 vCPUs (AMD EPYC), summing to 3.6 min.", "r²SCAN single point, 11 runs: from 10 s (8 atoms, 126 k-points) to 72 s (32 atoms, 12 k-points, cell with vacuum) on 4 vCPUs (AMD EPYC), summing to 6.3 min.", "r²SCAN single point, 4 runs (cell with vacuum): from 16 s (40 atoms, 18 k-points) to 29 s (48 atoms, 12 k-points) on 16 vCPUs (AMD EPYC), summing to 86 s.", "r²SCAN single point with band energies, 4 runs (cell with vacuum): from 30 s (40 atoms, 18 k-points, bands at 21 k-points) to 85 s (48 atoms, 12 k-points, bands at 21 k-points) on 16 vCPUs (AMD EPYC), summing to 3.3 min.", "r²SCAN single point with band energies (8 atoms, 64 k-points, bands at 1 k-point): 8 s on 4 vCPUs (AMD EPYC).", "HSE06 single point (8 atoms, 64 k-points): 12 s on 16 vCPUs (AMD EPYC).", "HSE06 single point, 4 runs (8 k-points, cell with vacuum): from 3.9 min (24 atoms) to 16 min (32 atoms) on 16 vCPUs, summing to 30 min.", "Together these used 12 vCPU-hours.", "These runs were for 4 cuts of its faces together."]}}